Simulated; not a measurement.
{"formula": "EuFe2Cl8", "space_group": "P2/c", "property": "Mössbauer parameters", "of": {"nucleus": "151Eu"}, "method": {"name": "r²SCAN+rVV10", "program": "dft", "known_error": "In our tests its isomer shifts missed 26 measured ones by 1.3 mm/s on average, of a range of 14."}, "notes": ["The parameters are for atoms at rest. Velocities are for the γ ray of 21.54 keV. They are calculated without the U, on the structure and in the magnetic order that r²SCAN+U+rVV10 gave. The coupling is eQVzz, for the ground level's tabulated quadrupole moment Q of +903 mb (Stone, IAEA, INDC(NDS)-0833, 2021).", "The isomer shift is against EuF₃, from the density at the nucleus by a straight line that is fitted to the measured shifts of 26 sites. It spreads the shifts of Eu(II) about half as widely again as they are measured. For Eu(III) it has held only in oxides and a fluoride. Beside Cl and Br, r²SCAN left that ion partly divalent, and its shift 4 mm/s too low. We haven't compared this nucleus's calculated couplings with measured ones.", "Spin–orbit coupling is left out, which can move the gradients at and beside Eu. In our tests it moved some heavy elements' by next to nothing, and Bi's in Bi₂Se₃ by over half.", "The gradients are those of the magnetic state, whose order, uneven filling of the orbitals or slight distortion can give a site a gradient or an asymmetry that the structure's symmetry forbids.", "The remaining notes are on the crystal's structure and ground state.", "r²SCAN can make the volume of a compound of divalent Eu 5% too small.", "Going by its formulas, the lowest mixture of competing phases holds more trivalent Eu than the crystal does. r²SCAN binds that ion too weakly, and so puts the crystal too low against that mixture, by up to about 30 meV per atom.", "r²SCAN puts europium's filled 4f states too high, so the real gap may be much wider than r²SCAN's.", "r²SCAN+U+rVV10 can choose the wrong magnetic order, or give one to a crystal that really has none."], "caution": "The crystal's structure or ground state is in some doubt; see the notes after the results.", "values": {"sites": {"Eu": {"isomer_shift_mm_per_s": -10.0, "quadrupole_coupling_mm_per_s": 3.77, "Vzz_1e21_V_per_m2": 3.0, "asymmetry": 0.07, "Vzz_axis": "at 45° to its shortest bond (to Cl)"}}}, "structure": {"cell": {"a": 6.57, "b": 6.928, "c": 12.932, "beta": 92.63}, "sites": [["Eu", "2e", 0, 0.1702, 0.25], ["Fe", "4g", 0.1722, 0.2522, 0.9113], ["Cl", "4g", 0.1446, 0.1577, 0.6285], ["Cl", "4g", 0.2674, 0.4911, 0.3235], ["Cl", "4g", 0.2134, 0.3328, 0.0775], ["Cl", "4g", 0.3458, -0.0125, 0.871]], "relaxed_in": "r²SCAN+U+rVV10 (U = 2.5 eV on Fe)", "starting_structure": "a guess, made by putting other elements into another crystal's structure, and relaxing or resizing it with learned potentials"}, "ground_state": {"method": "r²SCAN+U+rVV10", "program": "dft", "energy_above_hull_meV_per_atom": 64, "magnetic_order": "antiferromagnetic"}, "notes_on_the_results": {"notes": ["No hyperfine field is given, since in our tests at Eu and Gd its contact part was 3 to 8 times the whole measured field.", "The remaining notes are on the crystal's structure and ground state.", "The crystal's relaxation moved far from the starting structure.", "The electrons with a U may settle in several states, and this is the lowest that a search found in this cell."]}, "run_times": {"this_property": ["r²SCAN+rVV10 single point, 2 runs (44 atoms, spin-polarised): 2.0 min (8 k-points) and 4.3 min (36 k-points) on 16 vCPUs (Intel Xeon).", "r²SCAN+rVV10 single point with electric field gradients (44 atoms, 36 k-points, spin-polarised): 5.2 min on 16 vCPUs (Intel Xeon).", "Together these used 3.1 vCPU-hours."]}}